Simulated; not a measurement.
{"formula": "C8H18N2O12Se2V2", "space_group": "P-1", "property": "magnetic ground state among collinear orders", "method": {"name": "r²SCAN+U+rVV10 (U = 1 eV on V)", "program": "dft", "known_error": "On oxides and halides with a U in our tests, it told rightly whether a magnet has a net moment or is an antiferromagnet in 158 of 184, missed measured ordered moments by 0.3 μB on average, and gave an order to 10 of 11 that really have none. Its competing phases and elements may have used one too. Put on one zero, their energies agreed within 0.13 meV per atom in nine of ten, but about one magnetic run in fifty ended in another state."}, "notes": ["The moments are spins alone, and a site's is that within a sphere whose radius is about 0.4 of its atom's shortest bond.", "A label such as O5 counts that element's sites, in the structure's order.", "A U can give moments to a compound with one d electron that really has none, as it does the metal SrVO₃, and VO₂, whose ions really pair."], "caution": "Some of these results are doubtful; see the notes after them.", "structure": {"cell": {"a": 6.26, "b": 8.303, "c": 9.215, "alpha": 91.53, "beta": 105.66, "gamma": 107.88}, "sites": [["N", "2i", 0.0326, 0.0472, 0.2085], ["H", "2i", 0.0355, 0.8412, 0.0723], ["H", "2i", 0.0328, 0.1726, 0.1947], ["H", "2i", 0.18, 0.1783, 0.7375], ["H", "2i", 0.2264, 0.9854, 0.6808], ["H", "2i", 0.2622, 0.0388, 0.0827], ["H", "2i", 0.1932, 0.1217, 0.4414], ["H", "2i", 0.2373, 0.9365, 0.3684], ["H", "2i", 0.3356, 0.074, 0.8744], ["H", "2i", 0.3918, 0.1458, 0.331], ["V", "2i", 0.2496, 0.604, 0.8093], ["C", "2i", 0.0537, 0.5926, 0.4863], ["C", "2i", 0.0763, 0.9789, 0.0715], ["C", "2i", 0.1953, 0.0562, 0.7696], ["C", "2i", 0.2296, 0.0635, 0.3474], ["O", "2i", -0.0039, 0.6279, 0.3539], ["O", "2i", 0.0671, 0.3777, 0.1979], ["O", "2i", 0.1925, 0.6943, 0.6011], ["O", "2i", 0.227, 0.4454, 0.9648], ["O", "2i", 0.3979, 0.785, 0.9093], ["O", "2i", 0.4883, 0.5283, 0.7533], ["Se", "2i", 0.2823, 0.5289, 0.1482]], "relaxed_in": "r²SCAN+U+rVV10 (U = 1 eV on V)", "starting_structure": "a measured one from the Crystallography Open Database"}, "values": {"magnetic_order": "antiferromagnetic", "kind_of_order_is_decided_in_this_method": true, "net_moment_μB_per_formula_unit": 0.0, "site_moments_μB": {"V": [0.7, -0.7], "O5": [0.11, -0.11]}, "list_of_orders": [{"order": "spins opposed in none of the V–V pairs at 4.78 Å, all at 5.30 Å, all at 5.64 Å and none at 6.75 Å", "energy_meV_per_magnetic_atom": -1.5}, {"order": "spins opposed in none of the V–V pairs at 4.78 Å, all at 5.30 Å, all at 5.64 Å and all at 6.75 Å", "energy_meV_per_magnetic_atom": -1.5}, {"order": "spins opposed in all of the V–V pairs at 4.78 Å, all at 5.30 Å, all at 5.64 Å and none at 6.75 Å", "energy_meV_per_magnetic_atom": -1.4}, {"order": "the ground state's order (spins opposed in all of the V–V pairs at 4.78 Å, all at 5.30 Å, all at 5.64 Å and all at 6.75 Å)", "energy_meV_per_magnetic_atom": -1.4}, {"order": "parallel spins", "energy_meV_per_magnetic_atom": 0}]}, "ground_state": {"method": "r²SCAN+U+rVV10", "program": "dft", "energy_above_hull_meV_per_atom": 220}, "notes_on_the_results": {"notes": ["By their coarse meshes of k-points, the list's energies can be several meV off.", "Spins are opposed in all of the V–V pairs at 4.78 Å and in all at 5.30 Å. The spins form alternating (001) layers, 3.4 to 5.4 Å apart.", "This is the lowest state found from 17 collinear starts. The list's distances and energies, per V, are from rougher runs with fewer k-points, on the structure relaxed from parallel spins. With the two compared states relaxed and with the full k-points, this state lies 1.4 meV per V below parallel spins. The order that is lowest in the list has no final run to set against this one, so the pattern of the opposed spins is in doubt. The list leaves out further states, from −1.2 up.", "The electrons with a U may settle in several states, and this is the lowest that a search found in this cell."]}}